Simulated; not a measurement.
{"formula": "CdZn3Se4", "space_group": "P-4m2", "property": "point defect", "of": {"defect": "Li on Cd's site"}, "method": {"name": "r²SCAN+rVV10 supercell at one k-point, searched from several starting structures in PBEsol, corrected for its size, and set against HSE06's band edges", "program": "VASP 6.6.1, with our DFT code for the band edges and the permittivity, and pydefect 0.10.1 for the correction", "known_error": "Twenty-four acceptors' levels were 0.26 eV from measured ones on average, and mostly too deep; formation energies were 0.5 eV off for Schottky and Frenkel pairs, nearly all in halides, and a like calculation of neutral oxygen vacancies was 0.8 eV off."}, "notes": ["Charges from +1 to −1 were calculated, in a supercell of 64 atoms whose images lie 11.5 Å apart. There, at one mean-value k-point, away from Γ, VASP relaxed seven defect structures with PBEsol, and then, with r²SCAN+rVV10, the best at each charge that the defect held. A relaxation stops, often at its first step in the second functional, once it is predicted to gain under 4 meV more in the first or 8 meV in the second, and that gain is counted. One that runs out of steps may have up to 50 meV left. The size correction (after Kumagai and Oba) uses a static permittivity of 9.5 to 9.6 by axis.", "Only the nearest neighbours are listed, so longer bonds may be left out.", "The remaining notes are on the crystal's structure and ground state.", "The gap in r²SCAN+rVV10 is typically 20 to 30% too narrow, by our tests."], "values": {"host_band_gap_eV": 2.11, "stable_charges": [0, -1], "transition_levels": [{"charges": "0/-1", "above_valence_band_eV": 0.1, "below_conduction_band_eV": 2.01, "kind": "shallow acceptor"}], "formation_energy_with_fermi_level_at_valence_band_top_eV": {"+1": 1.26, "0": 0.89, "-1": 0.99}, "formation_energy_with_fermi_level_in_mid_gap_eV": -0.06, "growth_for_these_energies": {"favours_the_defect": "most", "chemical_potentials_from_elements_at_0_K_eV": {"Li": -2.13, "Cd": -1.45}, "in_equilibrium_with": ["the phases into which the crystal would decompose, in its place", "elemental Se", "solid ZnSe from the Materials Project", "solid Li₂Se from the Materials Project"]}}, "structure": {"cell": {"a": 4.051, "c": 11.604}, "sites": [["Cd", "1a", 0, 0, 0], ["Zn", "1d", 0, 0, 0.5], ["Zn", "2f", 0.5, 0.5, 0.2616], ["Se", "2g", 0, 0.5, 0.1432], ["Se", "2g", 0, 0.5, 0.6192]], "relaxed_in": "r²SCAN+rVV10", "starting_structure": "a calculated one from the Alexandria database"}, "ground_state": {"method": "r²SCAN+rVV10", "program": "our DFT code", "energy_above_hull_meV_per_atom": 10, "magnetic_order": "none"}, "notes_on_the_results": {"notes": ["Aligned by the mean electrostatic potential, HSE06's valence-band top lies 0.31 eV below r²SCAN+rVV10's, and its conduction-band bottom 0.26 eV above r²SCAN+rVV10's, whose gap is 1.54 eV with the supercell's settings. Unless it is said below, a deep level stays put while those edges move, so its depth changes by that edge's shift.", "The level (0/−1) is shallow: no deeper state of its hole was found by a search that began in PBEsol, and a hydrogen-like model with a calculated band mass of 0.65 free-electron masses binds it by roughly 0.096 eV. No positive state was found to be stable in the gap (though the crossing (+1/−1) lies only 0.13 eV inside the valence band).", "At a charge of −1, it has 4 Se at 2.50 Å, where Cd had 4 Se at 2.62 Å.", "At a charge of +1 it or the atoms near it can rearrange, but the best such structure that was found misses being stable by 0.37 eV where it comes nearest: it has 4 Se at 2.38 to 2.57 Å, where Cd had 4 Se at 2.62 Å, and lies 0.5 Å off the site, and 2 Se atoms have moved 0.7 to 0.9 Å off their sites.", "These energies put the crystal 10 meV per atom above its competing phases of other formulas, which is within the functional's error, so it is taken as level with them, which narrows the chemical potentials' range or fixes them.", "With the Fermi level less than 1.12 eV below the conduction-band bottom its energy is below zero, so it would form until it had pushed the Fermi level back."]}, "run_times": {"this_property": ["Our DFT code, r²SCAN single point, 2 runs (8 atoms): 9 s (50 k-points) and 14 s (196 k-points) on 4 vCPUs (AMD EPYC).", "Our DFT code, r²SCAN single point with band energies, 3 runs (8 atoms): from 7 s (50 k-points, bands at 3 k-points) to 16 s (50 k-points, bands at 58 k-points) on 4 vCPUs (AMD EPYC), summing to 33 s.", "Our DFT code, HSE06 single point (8 atoms, 50 k-points): 25 s on 16 vCPUs (AMD EPYC).", "Our DFT code, r²SCAN DFPT Γ-point phonons, permittivity and Born charges with their ground state (8 atoms, 100 k-points, 324-point k-mesh for the density and further k-points of its own for the field's response): 54 s on 16 vCPUs (AMD EPYC).", "pydefect, finite-size charge corrections, 6 runs: 2 to 3 s each on 4 vCPUs (AMD EPYC), summing to 13 s.", "Its runs, timed or not, include those on the perfect crystal, and any on an element, but not those behind its hull of competing phases."]}}